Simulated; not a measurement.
{"formula": "TiP", "space_group": "P6_3/mmc", "property": "relaxed structure and formation energy", "method": {"name": "r²SCAN", "program": "dft", "known_error": "On compounds other than oxides and halides in our tests, it missed measured formation enthalpies by 0.06 eV per atom and volumes by 1.6% on average. Its competing phases and elements may have used any of our builds. Put on one zero, their energies agreed within 0.13 meV per atom in nine of ten, but about one magnetic run in fifty ended in another state."}, "notes": ["The hull is built from a list of measured and predicted phases of these elements, in the same method. Most of those were relaxed by a learned potential and then loosely by DFT, which in a few left the potential's cell as it was.", "In our tests the cohesive energies of 22 transition metals missed by 0.4 eV per atom on average, and a compound carries its elements' errors in proportion.", "The states at the Fermi level are averaged over about 0.1 eV.", "A crystal with this formula and space group has been made, but this one began from another, predicted structure, and needn't have the same arrangement of atoms.", "The formation energy is relative to ω-Ti (lower in r²SCAN than its usual form) and black P (measured enthalpies usually start from red P or else from white P, which lies higher)."], "values": {"formation_energy_eV_per_atom": -1.268, "energy_above_hull_meV_per_atom": 47, "cohesive_energy_eV_per_atom": 5.3, "band_gap_eV": 0.0, "states_at_fermi_level_per_eV_per_atom": 0.74, "unenhanced_sommerfeld_coefficient_mJ_per_K2_per_mol_of_atoms": 1.75, "density_g_per_cm3": 4.13, "volume_Å3_per_atom": 15.84, "magnetic_order": "none", "dimensions_of_bonding": 3, "is_polar": false, "nearest_neighbours_Å": {"Ti–P": 2.51}, "neighbours": {"Ti": "6 P at 2.51 Å and 2 Ti at 2.97 Å [TiP₆ octahedron]", "P": "6 Ti at 2.51 Å"}, "lowest_mixture_of_other_formulas": [{"formula": "Ti4P3", "space_group": "I-43d", "share_of_atoms": 0.7, "formation_energy_eV_per_atom": -1.246, "structure_is_from": "the Materials Project"}, {"formula": "TiP2", "space_group": "Pnma", "share_of_atoms": 0.3, "formation_energy_eV_per_atom": -0.884, "structure_is_from": "the Materials Project"}], "energy_above_that_mixture_meV_per_atom": -130}, "measured": ["Measured on TiP (phase not stated): density 4.08 g/cm³ (hexagonal).", "Measured on TiP (hexagonal, P63/mmc): density 4.08 g/cm³ (298 K).", "Measured on TiP (hexagonal, P63/mmc): formation enthalpy -283 kJ/mol (298 K)."], "structure": {"cell": {"a": 3.509, "c": 5.942}, "sites": [["Ti", "2a", 0, 0, 0], ["P", "2c", "1/3", "2/3", 0.25]], "relaxed_in": "r²SCAN", "before_relaxation": {"source": "a calculated one from the Alexandria database", "space_group": "P6_3/mmc", "cell": {"a": 3.494, "c": 5.987}, "sites": [["Ti", "2a", 0, 0, 0], ["P", "2c", "1/3", "2/3", 0.25]]}}, "notes_on_the_results": {"notes": ["DFT reaches this structure both by itself and after a learned potential has taken the relaxation's first steps. No distortion of lower symmetry was looked for, except any that an order of spins or orbitals brings, so the crystal may be unstable against one.", "Through its 6 P, Ti shares faces with 2 Ti, edges with 6 Ti, and corners with 12 Ti (Ti–P–Ti 132°).", "The crystal lies 47 meV per atom above another structure of this formula, a measured one (COD 9008969) in space group P6_3/mmc too but with its atoms arranged differently. That structure has a formation energy of −1.314 eV per atom and 15.5 Å³ per atom, and is listed with 8 atoms in its primitive cell. On its own mesh of k-points, that structure's gap is zero in r²SCAN.", "No lower state came from starting with parallel or opposed spins."]}, "run_times": {"relaxation_and_ground_state": ["The learned potential PET-MAD, first guess at the structure, which DFT may not use (4 atoms): 10 s on 4 vCPUs (Intel Xeon).", "r²SCAN single point, 11 runs: from 4 s (4 atoms, 600 k-points, light settings) to 13 s (8 atoms, 300 k-points, spin-polarised, light settings) on 4 vCPUs (Intel Xeon), summing to 80 s.", "r²SCAN relaxation, 4 runs (4 atoms): from 6 s (320 k-points, 3 steps) to 25 s (726 k-points, spin-polarised, 7 steps) on 4 vCPUs (Intel Xeon), summing to 52 s.", "r²SCAN relaxation (4 atoms, 3,971 k-points, 4 steps): 13 s on 16 vCPUs (Intel Xeon).", "r²SCAN single point with band energies (4 atoms, 847 k-points, bands at 264 k-points): 6 s on 4 vCPUs (Intel Xeon).", "Together these used 13 vCPU-minutes."]}}